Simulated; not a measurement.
{"formula": "Rb2NpCl2F4", "space_group": "C2/m", "property": "effective masses", "method": {"name": "r²SCAN+rVV10 without spin–orbit coupling or phonons, as the bare bands' conductivity masses, averaged over each edge's carriers at 300 K", "program": "The DFT code and BoltzTraP2 26.3.1"}, "notes": ["A carrier's mass is the harmonic mean over directions.", "The distance to the next band is the least at one k-point, among the states within 0.1 eV of the edge.", "A density-of-states mass is that of one band with both spins which would hold as many carriers.", "The moments are held in their order, which a real crystal may have lost at 300 K. Another order, even of nearly the same energy, can halve or double a heavy mass.", "Values are capped at 50 mₑ. A heavier mass is only rough, and the interpolation's noise can make it far too light.", "In reality an actinide's 5f bands are much changed by spin–orbit coupling and by correlation, which are left out, so the figures for any edge that is made of them are only a rough guide.", "Coordinates of k are in the reciprocal axes of the conventional cell.", "The remaining notes are on the crystal's structure and ground state.", "A partly filled 5f shell has several states in r²SCAN, and a calculation can end in one that is up to 0.1 eV per atom above the lowest, with another gap and another ranking of the magnetic orders. An order of the 5f electrons can distort a crystal far more here than it really does: in our tests it strained a cubic one by 3.5%.", "The ground state's moments on neptunium are the spins alone, without the orbital moments that spin–orbit coupling brings. The real moments on neptunium, and their order, may be quite different, or they may vanish.", "r²SCAN puts the filled 5f levels of neptunium too high and the empty ones too low, so the real gap may be much wider than r²SCAN's, as it was by 1.5 to 2 eV in our tests of three dioxides.", "r²SCAN+rVV10 can choose the wrong magnetic order, or give one to a crystal that really has none."], "caution": "Some of these results are doubtful; see the notes after them.", "structure": {"cell": {"a": 11.629, "b": 6.593, "c": 7.021, "beta": 124.1}, "sites": [["Rb", "4i", 0.2416, 0, 0.6795], ["Np", "2a", 0, 0, 0], ["Cl", "4i", 0.2708, 0, 0.1733], ["F", "8j", 0.0532, 0.2221, 0.2588]], "relaxed_in": "r²SCAN+rVV10", "starting_structure": "a calculated one from the Alexandria database"}, "values": {"electron_mass_mₑ": "over 50", "electron_masses_by_direction_mₑ": {"at 18° from the normal to the ab plane": "over 50", "along b": "over 50", "at 18° from a": "over 50"}, "electron_density_of_states_mass_mₑ": 27, "effective_density_of_conduction_states_at_300_K_per_cm3": 3.5e+21, "conduction_bottom_at": "zone-boundary point k = (1, 0, 0)", "distance_to_the_next_conduction_band_of_its_spin_eV": 0.13, "distance_to_the_conduction_bottom_of_the_other_spin_eV": 0.68, "hole_mass_mₑ": "over 50", "hole_masses_by_direction_mₑ": {"along a": "over 50", "along b": "over 50", "normal to the ab plane": "over 50"}, "hole_density_of_states_mass_mₑ": 24, "effective_density_of_valence_states_at_300_K_per_cm3": 3e+21, "valence_top_at": "zone-boundary point k = (1, 0, 0)", "distance_to_the_next_valence_band_of_its_spin_eV": 0.13, "distance_to_the_valence_top_of_the_other_spin_eV": 1.99}, "ground_state": {"method": "r²SCAN+rVV10", "program": "dft", "energy_above_hull_meV_per_atom": 128, "magnetic_order": "ferromagnetic", "kind_of_order_is_decided_in_this_method": false}, "notes_on_the_results": {"notes": ["Electrons, whose edge lies at the zone-boundary point k = (1, 0, 0): 1700 mₑ at 18° from the normal to the ab plane, 2500 along b and 8600 at 18° from a, with a harmonic mean of 2700. Their density-of-states mass, that of one band with both spins which would hold as many carriers as all their valleys do, is 27.0 mₑ. At the edge's own wavevector, the next band of its spin lies 0.15 eV higher. Among the states within 0.1 eV of the edge, that vertical distance falls to about 0.13 eV. The other spin's edge lies about 0.68 eV higher.", "Holes, whose edge lies at the zone-boundary point k = (1, 0, 0): 310 mₑ along a, 460 along b and 14000 normal to the ab plane, with a harmonic mean of 550. Their density-of-states mass, that of one band with both spins which would hold as many carriers as all their valleys do, is 24.2 mₑ. At the edge's own wavevector, the next band of its spin lies 0.14 eV lower. Among the states within 0.1 eV of the edge, that vertical distance falls to about 0.13 eV. The other spin's edge lies about 1.99 eV lower.", "HSE06 puts the conduction bottom at Γ, so the electrons' masses may differ from these.", "HSE06 puts the valence top at zone-boundary point k = (1, 0, −0.5), so the holes' masses may differ from these.", "The gap of these bands, 1.63 eV, is well under HSE06's, 4.07, so their edges may be other states than the real ones, or have other shapes.", "The remaining notes are on the crystal's structure and ground state.", "The crystal's relaxation began in space group I4/mmm with 9 atoms in the primitive cell, and didn't keep that symmetry.", "The magnetic order is undecided, since the lowest states are too close to rank with confidence."], "on_the_method": {"known_error": "We have no test on magnets or on bands as narrow as its electrons' and holes', whose masses depend strongly on the functional, and whose real carriers often hop as small polarons."}}, "run_times": {"this_property": ["r²SCAN+rVV10 single point with band energies, 4 runs (9 atoms, 180 k-points, spin-polarised): from 42 s (bands at 72 k-points) to 2.1 min (bands at 320 k-points) on 16 vCPUs (Intel Xeon), summing to 5.2 min.", "BoltzTraP2, band interpolation and Boltzmann transport (9 atoms, 7 bands, 72 irreducible k-points): 7 s on 4 vCPUs (AMD EPYC).", "Together these used 83 vCPU-minutes."]}}